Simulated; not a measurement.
{"formula": "C16H14N2O3", "space_group": "P-1", "property": "orbital make-up of the electronic states", "method": {"name": "r²SCAN+rVV10, with Löwdin's projections of the states", "program": "our DFT code", "known_error": "In our tests on 61 crystals, our DFT code and VASP agreed within 0.05 eV on a centre and 1 point on a share nine times in ten, but another choice of orbitals often changes a share by 10 to 60% of itself, and typically moves a centre by 0.1 eV, or by 0.3 for an early metal's d and 0.7 for a metal's p."}, "notes": ["Our DFT code projects the states on free atoms' orbitals, made orthogonal by Löwdin's method, and our own script averages over energy, so counts and shares are approximate.", "A shell's centre is the mean energy of the middle 80% of its filled states, over all its element's atoms, and its marks are the means around their 10% and 90% points. Its count includes its share of the bonds, so a formally empty shell has one too.", "Energies are from the valence-band top, and states are counted down to −12 eV. A shell may have gaps between its marks, so its centre is a mean and needn't be a level. Weight in a distant band can pull a mark far out, and the centre too.", "The shares of the highest filled and the lowest empty state are means over any states that are degenerate with them. Those within 0.3 eV can differ, since a flatter band nearby can outweigh that state.", "The rest of the states lies in shells that aren't named, such as most elements' outer s, or in no orbital, as between the atoms.", "The remaining notes are on the crystal's structure and ground state.", "In a crystal of molecules, the gap in r²SCAN+rVV10 was typically 35 to 45% narrower than by G₀W₀ in our tests."], "caution": "Some of these results are doubtful; see the notes after them.", "structure": {"cell": {"a": 9.243, "b": 9.129, "c": 10.758, "alpha": 71.42, "beta": 71.87, "gamma": 54.69}, "sites": [["C", "2i", 0.0472, 0.1826, 0.4244], ["C", "2i", 0.0637, 0.0186, 0.2309], ["C", "2i", 0.0984, 0.8509, 0.7085], ["C", "2i", 0.1069, 0.7724, 0.6115], ["C", "2i", 0.1783, 0.5695, 0.1414], ["C", "2i", 0.2112, 0.0522, 0.3627], ["C", "2i", 0.219, -0.0298, 0.2693], ["C", "2i", 0.2826, 0.5814, 0.0054], ["C", "2i", 0.2811, 0.2492, 0.675], ["C", "2i", 0.2935, 0.0858, 0.6875], ["C", "2i", 0.2879, 0.2938, 0.7844], ["C", "2i", 0.3135, 0.9669, 0.809], ["C", "2i", 0.3098, 0.174, 0.9056], ["C", "2i", 0.3242, 1.0104, 0.9174], ["C", "2i", 0.3351, 0.7856, 0.8245], ["C", "2i", 0.3913, 0.6492, 0.6365], ["H", "2i", 0.0394, 0.2453, 0.4985], ["H", "2i", 0.0698, -0.0422, 0.1564], ["H", "2i", 0.0395, 0.6842, 0.1459], ["H", "2i", 0.184, 0.4408, 0.1708], ["H", "2i", 0.2393, 0.5755, 0.2108], ["H", "2i", 0.3359, 0.0122, 0.3876], ["H", "2i", 0.3489, 0.8665, 0.226], ["H", "2i", 0.2672, 0.3404, 0.5797], ["H", "2i", 0.2883, 0.0502, 0.6027], ["H", "2i", 0.3392, 0.5792, 0.4932], ["H", "2i", 0.2775, 0.4207, 0.7762], ["H", "2i", 0.3176, 0.2077, 0.9902], ["H", "2i", 0.3447, 0.915, 1.0105], ["H", "2i", 0.4761, 0.6752, 0.8217], ["O", "2i", 0.2355, 0.7563, 0.9523], ["O", "2i", 0.3966, 0.4553, 0.9479], ["O", "2i", 0.443, 0.4429, 0.3748], ["N", "2i", 0.2753, 0.7725, 0.7225], ["N", "2i", 0.2866, 0.6525, 0.5687]], "relaxed_in": "r²SCAN+rVV10", "starting_structure": "a measured one from the Crystallography Open Database"}, "values": {"filled_shells": {"C 2p": {"electrons_per_atom": 2.7, "centre_eV": -5.1, "lower_mark_eV": -9.6, "upper_mark_eV": -1.2}, "H 1s": {"electrons_per_atom": 0.7, "centre_eV": -5.88, "lower_mark_eV": -9.8, "upper_mark_eV": -3.3}, "O 2p": {"electrons_per_atom": 4.5, "centre_eV": -4.21, "lower_mark_eV": -8.3, "upper_mark_eV": -1.6}, "N 2p": {"electrons_per_atom": 3.5, "centre_eV": -6.04, "lower_mark_eV": -10.9, "upper_mark_eV": -1.2}}, "shares_within_0.3_eV_of_the_valence_band_top_percent": {"C 2p": 66, "N 2p": 17, "O 2p": 16, "the rest": 1}, "shares_within_0.3_eV_of_the_conduction_band_bottom_percent": {"C 2p": 87, "O 2p": 3, "H 1s": 2, "the rest": 8}, "shares_of_the_highest_filled_state_percent": {"C 2p": 61, "N 2p": 19, "O 2p": 18, "the rest": 1}, "shares_of_the_lowest_empty_state_percent": {"C 2p": 86, "O 2p": 3, "H 1s": 2, "the rest": 9}}, "ground_state": {"method": "r²SCAN+rVV10", "program": "our DFT code", "energy_above_hull_meV_per_atom": 178, "magnetic_order": "none"}, "notes_on_the_results": {"notes": ["What a shell has below the lowest energy that is counted, as in the 2s bands of N, O and F, is left out, so its count can be short. That limit may run through a band here, so the marks and centres of N 2p may depend on it.", "The remaining notes are on the crystal's structure and ground state.", "The crystal's relaxation moved far from the starting structure.", "Its volume ends 7% smaller than in the measured structure from which it began. The calculation leaves out thermal and zero-point expansion."]}, "run_times": {"this_property": ["Our DFT code, r²SCAN+rVV10 single point with density of states (70 atoms, 48 k-points, 384-point k-mesh for the density of states): 5.8 min on 16 vCPUs (Intel Xeon)."]}}